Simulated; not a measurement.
{"formula": "K3ReH8", "space_group": "I-42m", "property": "electric field gradients and quadrupole couplings", "method": {"name": "r²SCAN", "program": "dft", "known_error": "In our tests on 74 crystals, 83 quadrupole couplings of various elements lay typically 10% from the measured ones, and within 25% four times in five, though small ones can be far off."}, "notes": ["The gradients are for atoms at rest. Vzz is the tensor's principal value of largest size. A coupling is the size of eQVzz/h, for the isotope's tabulated quadrupole moment Q (Stone, IAEA, INDC(NDS)-0833, 2021). A site's number counts its element's sites in the structure's order. The gradients are calculated with harder PAW data than usual, which can change the gradients at elements other than Re by about a tenth.", "Spin–orbit coupling is left out, which can move the gradients at and beside Re. In our tests it moved some heavy elements' by next to nothing, and Bi's in Bi₂Se₃ by over half.", "Our tests had no ²H.", "The remaining notes are on the crystal's structure and ground state.", "The gap in r²SCAN is typically 20 to 30% too narrow, by our tests."], "values": {"sites": {"K1": {"Vzz_1e21_V_per_m2": -1.6, "asymmetry": 0.0, "isotope": "39K", "quadrupole_coupling_size_MHz": 2.33, "highest_NQR_line_MHz": 1.16}, "K2": {"Vzz_1e21_V_per_m2": 1.34, "asymmetry": 0.0, "isotope": "39K", "quadrupole_coupling_size_MHz": 1.95, "highest_NQR_line_MHz": 0.974}, "Re": {"Vzz_1e21_V_per_m2": 15.3, "asymmetry": 0.0, "Vzz_axis": "along c", "isotope": "187Re", "quadrupole_coupling_size_MHz": 719, "highest_NQR_line_MHz": 216}, "H1": {"Vzz_1e21_V_per_m2": 1.23, "asymmetry": 0.05, "isotope": "2H", "quadrupole_coupling_size_MHz": 0.085, "highest_NQR_line_MHz": 0.065}, "H2": {"Vzz_1e21_V_per_m2": 1.15, "asymmetry": 0.14, "isotope": "2H", "quadrupole_coupling_size_MHz": 0.079, "highest_NQR_line_MHz": 0.062}}}, "structure": {"cell": {"a": 6.265, "c": 7.991}, "sites": [["K", "2a", 0, 0, 0], ["K", "4d", 0, 0.5, 0.25], ["Re", "2b", 0, 0, 0.5], ["H", "8i", 0.1093, 0.1093, 0.3256], ["H", "8i", 0.19, 0.19, 0.5542]], "relaxed_in": "r²SCAN", "starting_structure": "a calculated one from the Alexandria database"}, "ground_state": {"method": "r²SCAN", "program": "dft", "energy_above_hull_meV_per_atom": 0, "magnetic_order": "none"}, "notes_on_the_results": {"notes": ["By Löwdin's projections, Re's d orbitals hold 6.29 electrons, and dxy + dx²−y² − (dxz + dyz)/2 − dz² is +0.65, with z along the axis of Vzz. These counts move charge from anions to cations, so they compare only between sites with like neighbours, and to about 0.03 electron. A positive imbalance makes Vzz more positive, but uneven p orbitals, which aren't counted, often outweigh it."]}, "run_times": {"this_property": ["r²SCAN single point with electric field gradients (12 atoms, 7×7×7 k-mesh, 800 eV cutoff): 26 s on 4 vCPUs (Intel Xeon).", "r²SCAN single point (12 atoms, 7×7×7 k-mesh): 12 s on 4 vCPUs (Intel Xeon).", "Together these used 2.5 vCPU-minutes."]}}